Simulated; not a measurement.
{"formula": "La3NiAl2O9", "space_group": "P-3m1", "property": "plasma frequency and Fermi velocity", "method": {"name": "r²SCAN+U (U = 2.4 eV on Ni)", "program": "The DFT code and BoltzTraP2 26.3.1", "known_error": "In our tests on 28 metals, its plasma frequencies missed the measured ones by 13% in the median and were mostly too high, most of all in the magnets Fe and FeSn, at 1.7 and 2.6 times the measured."}, "notes": ["BoltzTraP2 interpolated the bands from 394 irreducible k-points. The sums over the Fermi surface are at 300 K, without spin–orbit coupling. The plasma frequency is Drude's, unscreened. All electrons are taken to have one mean free path λ, which isn't calculated. Correlations that make electrons heavier are left out.", "These figures depend on the U, and this method can leave a real Mott insulator metallic.", "These are the figures of the magnetic order that is given, and can change much with that order.", "The remaining notes are on the crystal's structure and ground state.", "r²SCAN+U can choose the wrong magnetic order, or give one to a crystal that really has none."], "caution": "The crystal's structure or ground state is in some doubt; see the notes after the results.", "values": {"plasma_frequency_eV": 1.12, "rms_fermi_velocity_1e5_m_per_s": 2.28, "resistivity_times_mean_free_path_1e-16_ohm_m2": 92.0, "lowest_plasma_frequency_eV": 0.41, "highest_plasma_frequency_eV": 1.34, "resistivity_times_mean_free_path_along_best_axis_1e-16_ohm_m2": 64.8, "resistivity_times_mean_free_path_along_worst_axis_1e-16_ohm_m2": 573, "spin_polarisation_of_current_percent": 100}, "structure": {"cell": {"a": 5.375, "c": 6.609}, "sites": [["La", "1a", 0, 0, 0], ["La", "2d", "1/3", "2/3", 0.3409], ["Ni", "1b", 0, 0, 0.5], ["Al", "2d", "1/3", "2/3", 0.8415], ["O", "3e", 0.5, 0, 0], ["O", "6i", 0.1702, 0.8298, 0.6694]], "relaxed_in": "r²SCAN+U (U = 2.4 eV on Ni)", "starting_structure": "a calculated one from the Alexandria database"}, "ground_state": {"method": "r²SCAN+U", "program": "dft", "energy_above_hull_meV_per_atom": 43, "magnetic_order": "ferromagnetic", "kind_of_order_is_decided_in_this_method": false}, "notes_on_the_results": {"notes": ["The plasma frequency is 1.34 eV in the ab plane and 0.41 along c, with a root mean square of 1.12.", "The resistivity times λ is 64.8 × 10⁻¹⁶ Ω m² in the ab plane and 573 along c, with a harmonic mean of 92.0.", "The mean plasma frequency is 1.12 eV for the majority spin and 0.00 eV for the minority spin, which add in squares. In these sums the two spins have 0.10 and 0.00 states per eV and atom. With one relaxation time, the current's spin polarisation is 100%, in favour of the majority spin.", "The remaining notes are on the crystal's structure and ground state.", "The magnetic order is undecided, since the lowest states are too close to rank with confidence.", "The Ni ions lie on a symmetry axis and, by a rough count from the net moment, may have their d level partly filled, and no run started from a Jahn–Teller distortion that alternates from ion to ion. So r²SCAN+U could have missed a gap that needs such a distortion, or an order of the orbitals or charges.", "The ground state's Fermi level lies about 0.3 eV below a gap of about 2.4 eV, with 1 hole between them for every 15 atoms.", "The crystal comes out as a metal with its U, which suits insulators: a U favours moments, and an order of charges or orbitals that would open a gap can be missed."]}, "run_times": {"this_property": ["r²SCAN+U single point with band energies, 5 runs (15 atoms, 486 k-points, spin-polarised): from 15 s (bands at 60 k-points) to 37 s (bands at 320 k-points) on 16 vCPUs, summing to 2.1 min.", "BoltzTraP2, band interpolation and Boltzmann transport, 3 runs (15 atoms, 2 bands): from 2 s (60 irreducible k-points) to 2 s (394 irreducible k-points) on 4 vCPUs (Intel Xeon), summing to 6 s.", "Together these used 33 vCPU-minutes."]}}